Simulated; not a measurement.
{"material": "amorphous Ti₀.₉Hf₀.₁O₁.₄₅N₀.₃₆ on 4H-SiC", "family": "amorphous insulators on GaN and silicon carbide", "design": {"channel": "4H-SiC", "host": "Ti", "guest": "Hf", "share": 0.1, "nitrogen": 0.2}, "what": "one cell of amorphous Ti₀.₉Hf₀.₁O₁.₄₅N₀.₃₆", "formula": "Hf4Ti34N14O55", "method": "Quenched from the melt with the learned potential PET-MAD, which also gave the vibrations, and relaxed with its cell in r²SCAN (our DFT code). The gap with vibrations is from one snapshot, so its difference from the gap at rest is noisy. A gap is at Γ. It passes over one filled level for every 20 anions, and up to as many empty ones that are spread over fewer than ten atoms. The optical permittivity is from r²SCAN in VASP.", "check_against_measurements": {"summary": "Barriers for holes were compared with 18 photoemission values from three groups, mostly of simple oxides on GaN. A change of insulator within one group's values was 0.63 eV off, against 1.03 eV for predicting no change, but among the metal oxides alone it was hardly better than predicting no change. Barriers for electrons failed the same check (1.6 eV off, no better than no change), and oxynitrides, the interface's own dipole and the other properties are unchecked.", "properties": {"barrier for holes": {"bar": "missed, with an error in a change of 0.63 eV, where 0.5 was allowed and predicting no change gives 1.03", "least_change_taken_as_resolved": "0.65 eV"}}, "failed": {"barrier for electrons": "an error in a change of 1.63 eV, against a bar of 0.50 and 1.60 for predicting no change"}}, "known_limit": "Against 12 measured cases on GaN and SiC, ten of this method's conduction edges were within about 0.8 eV, as often high as low. MgO's was about 3 eV too low, and that of an oxide of Al and Ti 1.5 eV too high. So a change in the barrier for electrons between insulators was no better than predicting none.", "caveats": ["By our own rule, a cell is partly crystallised if its cations' strongest Bragg peak is over half a perfect crystal's. Glassy ones have 0.15 to 0.4 of it, and some lie between.", "The hybrid's gaps of these glasses can miss those of real films by about 2 eV either way. Silica's is 9.9 eV against a measured 8.9 (Afanas'ev and Stesmans, 2000), and MgO's barriers on GaN are 2.3 eV for holes and 0.1 for electrons, against a measured 1.2 and 2.8 (Supardan and colleagues, 2019)."], "quench_ps": 14.1, "partly_crystallised": false, "gap_ev": {"r2scan": 2.526, "hse06": 3.507, "dielectric_dependent_pbe0": 3.596, "dielectric_dependent_pbe0_with_vibrations": 3.468}, "cations": {"Hf": {"anions_around": 7.25, "median_bond_angstrom": 2.149}, "Ti": {"anions_around": 5.559, "median_bond_angstrom": 1.959}}, "largest_force_left_ev_angstrom": 0.042, "structure_from_learned_potential": {"lattice_angstrom": [[10.939, 0.0, 0.0], [0.0, 10.939, 0.0], [0.0, 0.0, 10.939]], "sites_fractional": [["O", 0.2684, 0.4611, 0.5833], ["O", 0.9836, 0.7403, 0.5979], ["O", 0.5143, 0.7932, 0.5792], ["O", 0.7309, 0.2416, 0.2542], ["N", 0.9588, 0.2918, 0.2495], ["O", 0.1547, 0.3918, 0.8123], ["Ti", 0.6626, 0.8144, 0.5099], ["Ti", 0.4985, 0.7623, 0.9836], ["Ti", 0.0926, 0.8524, 0.5135], ["O", 0.8434, 0.1119, 0.6908], ["Ti", 0.6166, 0.0054, 0.014], ["O", 0.5615, 0.5118, 0.682], ["N", 0.9465, 0.5592, 0.2793], ["Ti", 0.6528, 0.5376, 0.028], ["Ti", 0.8676, 0.1807, 0.1299], ["O", 0.7242, 0.0456, 0.1476], ["Ti", 0.3008, 0.4524, 0.4201], ["O", 0.7468, 0.4876, 0.416], ["O", 0.1558, 0.1313, 0.816], ["O", 0.7212, 0.451, 0.8983], ["Ti", 0.6606, 0.0487, 0.3094], ["Ti", 0.2632, 0.0133, 0.3392], ["Ti", 0.9789, 0.7086, 0.7753], ["O", 0.7237, 0.654, 0.5796], ["N", 0.83, 0.0273, 0.3714], ["N", 0.9746, 0.9959, 0.8543], ["Ti", 0.934, 0.6711, 0.127], ["O", 0.3602, 0.0087, 0.1989], ["O", 0.9771, 0.4871, 0.0496], ["N", 0.6215, 0.4292, 0.1563], ["Hf", 0.7289, 0.5922, 0.7578], ["O", 0.8775, 0.8156, 0.186], ["O", 0.477, 0.509, 0.4136], ["O", 0.1783, 0.9241, 0.9686], ["Ti", 0.607, 0.4891, 0.5151], ["N", 0.8747, 0.257, 0.4813], ["Ti", 0.0551, 0.3776, 0.9513], ["N", 0.6063, 0.845, 0.0864], ["O", 0.9738, 0.4944, 0.5355], ["Hf", 0.895, 0.6406, 0.4513], ["N", 0.9947, 0.2266, 0.0104], ["O", 0.3873, 0.2362, 0.6505], ["O", 0.1695, 0.37, 0.0902], ["Ti", 0.163, 0.7379, 0.9705], ["Ti", 0.4606, 0.187, 0.4778], ["Ti", 0.9227, 0.3697, 0.6207], ["Hf", 0.3572, 0.7813, 0.6703], ["O", 0.0717, 0.9784, 0.6373], ["O", 0.9775, 0.0382, 0.1407], ["O", 0.5704, 0.3272, 0.5409], ["Ti", 0.2341, 0.3275, 0.6832], ["O", 0.7567, 0.7426, 0.3811], ["Ti", 0.7654, 0.2951, 0.8432], ["Ti", 0.9539, 0.9422, 0.2937], ["O", 0.3179, 0.943, 0.7283], ["O", 0.3013, 0.5699, 0.2778], ["O", 0.6316, 0.6697, 0.8953], ["O", 0.7077, 0.9942, 0.8775], ["N", 0.0856, 0.017, 0.3954], ["O", 0.2159, 0.5771, 0.9613], ["O", 0.9185, 0.5595, 0.775], ["O", 0.9919, 0.7174, 0.9613], ["Ti", 0.162, 0.9363, 0.786], ["Ti", 0.0466, 0.4395, 0.217], ["O", 0.2415, 0.1275, 0.0312], ["O", 0.9973, 0.7939, 0.384], ["O", 0.758, 0.9207, 0.5969], ["O", 0.7691, 0.4065, 0.675], ["Ti", 0.512, 0.3389, 0.7121], ["O", 0.4634, 0.9344, 0.9345], ["Ti", 0.477, 0.5086, 0.2106], ["Ti", 0.8263, 0.9511, 0.7769], ["O", 0.6085, 0.8974, 0.3475], ["O", 0.5195, 0.1444, 0.0473], ["Ti", 0.3658, 0.5414, 0.9057], ["O", 0.2284, 0.7657, 0.5465], ["N", 0.0951, 0.254, 0.5979], ["O", 0.3597, 0.0524, 0.4675], ["O", 0.5561, 0.6631, 0.2504], ["Ti", 0.5569, 0.2605, 0.1645], ["O", 0.5236, 0.1638, 0.3075], ["N", 0.1513, 0.766, 0.7919], ["Ti", 0.6795, 0.7605, 0.2211], ["O", 0.2033, 0.1754, 0.2802], ["Ti", 0.0218, 0.1388, 0.7226], ["O", 0.3556, 0.2985, 0.4209], ["O", 0.9388, 0.2957, 0.7943], ["O", 0.3996, 0.6837, 0.8219], ["O", 0.1459, 0.3954, 0.3589], ["O", 0.3959, 0.3976, 0.8233], ["Ti", 0.0652, 0.0755, 0.9879], ["Ti", 0.2692, 0.2485, 0.1445], ["Ti", 0.2635, 0.7246, 0.2189], ["Ti", 0.7887, 0.0925, 0.527], ["O", 0.6318, 0.1052, 0.4908], ["Hf", 0.0648, 0.2183, 0.4071], ["N", 0.3336, 0.7872, 0.0719], ["O", 0.7669, 0.2308, 0.9955], ["O", 0.8236, 0.7767, 0.7827], ["O", 0.7623, 0.6372, 0.1106], ["O", 0.248, 0.8438, 0.3306], ["O", 0.1121, 0.7112, 0.1517], ["Ti", 0.8199, 0.3509, 0.3436], ["O", 0.6178, 0.2401, 0.7877], ["Ti", 0.3351, 0.97, 0.0422], ["N", 0.4723, 0.5751, 0.0386], ["N", 0.4079, 0.3424, 0.1823]]}, "structure_after_r2scan": {"lattice_angstrom": [[10.835, 0.071, 0.481], [0.071, 10.815, -0.264], [0.481, -0.264, 10.989]], "sites_fractional": [["O", 0.2836, 0.5013, 0.629], ["O", 0.0028, 0.6989, 0.5817], ["O", 0.5023, 0.7045, 0.546], ["O", 0.7345, 0.2587, 0.2709], ["N", 0.962, 0.3125, 0.2692], ["O", 0.1767, 0.366, 0.8182], ["Ti", 0.6313, 0.8136, 0.5025], ["Ti", 0.5052, 0.7673, 0.9826], ["Ti", 0.1153, 0.8062, 0.4992], ["O", 0.8865, 0.0349, 0.6468], ["Ti", 0.6062, 0.0137, 0.0223], ["O", 0.5559, 0.5282, 0.6904], ["N", 0.9656, 0.5934, 0.2748], ["Ti", 0.6601, 0.5483, 0.0384], ["Ti", 0.8787, 0.2084, 0.1357], ["O", 0.6826, 0.0663, 0.163], ["Ti", 0.2809, 0.5059, 0.4432], ["O", 0.7232, 0.5025, 0.4034], ["O", 0.1687, 0.1013, 0.7816], ["O", 0.7345, 0.4556, 0.9062], ["Ti", 0.6356, 0.0609, 0.3294], ["Ti", 0.2504, 0.0302, 0.3436], ["Ti", 0.9952, 0.6797, 0.7664], ["O", 0.7266, 0.656, 0.5836], ["N", 0.8052, 0.0246, 0.3761], ["N", 0.9722, 0.9984, 0.8509], ["Ti", 0.9454, 0.6749, 0.1252], ["O", 0.3385, 0.0207, 0.188], ["O", 0.9996, 0.4917, 0.0668], ["N", 0.629, 0.4372, 0.1568], ["Hf", 0.7308, 0.5865, 0.7517], ["O", 0.8792, 0.8296, 0.1891], ["O", 0.4506, 0.5149, 0.4019], ["O", 0.1883, 0.9121, 0.9351], ["Ti", 0.5849, 0.5291, 0.5112], ["N", 0.8614, 0.2417, 0.5046], ["Ti", 0.1063, 0.3842, 0.979], ["N", 0.6026, 0.8513, 0.0877], ["O", 0.9248, 0.4648, 0.4976], ["Hf", 0.8829, 0.6462, 0.4492], ["N", 0.9963, 0.2395, 0.0008], ["O", 0.4004, 0.2495, 0.665], ["O", 0.1927, 0.3545, 0.1086], ["Ti", 0.1815, 0.7262, 0.9473], ["Ti", 0.4403, 0.2153, 0.4836], ["Ti", 0.911, 0.3641, 0.6305], ["Hf", 0.3434, 0.6883, 0.6647], ["O", 0.1149, 0.9397, 0.608], ["O", 0.963, 0.0565, 0.1321], ["O", 0.5602, 0.3594, 0.5306], ["Ti", 0.2441, 0.3328, 0.6643], ["O", 0.7507, 0.7555, 0.3833], ["Ti", 0.7576, 0.2858, 0.8658], ["Ti", 0.9475, 0.9523, 0.2981], ["O", 0.3478, 0.877, 0.6855], ["O", 0.2894, 0.5876, 0.2613], ["O", 0.6352, 0.6754, 0.8917], ["O", 0.7151, 0.0084, 0.8879], ["N", 0.0735, 0.0523, 0.3701], ["O", 0.2168, 0.5554, 0.9718], ["O", 0.928, 0.5278, 0.7427], ["O", 0.009, 0.694, 0.9423], ["Ti", 0.2001, 0.9221, 0.7515], ["Ti", 0.062, 0.4542, 0.2305], ["O", 0.2304, 0.1222, 0.0207], ["O", 0.9872, 0.8151, 0.3991], ["O", 0.693, 0.921, 0.6052], ["O", 0.7435, 0.3973, 0.6861], ["Ti", 0.5455, 0.3451, 0.7096], ["O", 0.4684, 0.936, 0.9306], ["Ti", 0.4683, 0.5138, 0.2175], ["Ti", 0.8365, 0.9391, 0.783], ["O", 0.5814, 0.9057, 0.3596], ["O", 0.4917, 0.1548, 0.0593], ["Ti", 0.3834, 0.53, 0.9282], ["O", 0.242, 0.6782, 0.5055], ["N", 0.0876, 0.2649, 0.6021], ["O", 0.3386, 0.0795, 0.4704], ["O", 0.5691, 0.668, 0.2522], ["Ti", 0.5859, 0.2666, 0.1647], ["O", 0.5105, 0.1886, 0.3168], ["N", 0.1643, 0.7401, 0.7647], ["Ti", 0.6817, 0.7758, 0.2206], ["O", 0.2304, 0.2041, 0.294], ["Ti", 0.0263, 0.122, 0.7047], ["O", 0.3128, 0.329, 0.4778], ["O", 0.9065, 0.2488, 0.7732], ["O", 0.3842, 0.6753, 0.8438], ["O", 0.1458, 0.4317, 0.3741], ["O", 0.4482, 0.3915, 0.8531], ["Ti", 0.0646, 0.079, 0.9774], ["Ti", 0.3184, 0.2203, 0.1454], ["Ti", 0.25, 0.7402, 0.2118], ["Ti", 0.7687, 0.0824, 0.5352], ["O", 0.6101, 0.1259, 0.5035], ["Hf", 0.0733, 0.2439, 0.4093], ["N", 0.3301, 0.7923, 0.0669], ["O", 0.7422, 0.2407, 0.0266], ["O", 0.844, 0.7623, 0.7769], ["O", 0.7743, 0.6518, 0.1053], ["O", 0.2321, 0.8513, 0.3477], ["O", 0.1097, 0.747, 0.1314], ["Ti", 0.8155, 0.3511, 0.3842], ["O", 0.6315, 0.2255, 0.7876], ["Ti", 0.3237, 0.9672, 0.0266], ["N", 0.4791, 0.5877, 0.0508], ["N", 0.4178, 0.3519, 0.1829]]}, "run_times": ["r²SCAN and HSE06 on the channel's crystal in our DFT code (8 atoms): 8 s on 16 vCPUs (Intel Xeon).", "melt, quench and vibrations of the glass with PET-MAD, 6 runs (107 atoms): 1,695 to 2,465 s each on 4 vCPUs (AMD EPYC).", "r²SCAN relaxation of the glass in our DFT code, 6 runs (107 atoms): 314 to 590 s each on 16 vCPUs (Intel Xeon).", "levels of the glass in our DFT code, once with HSE06 and twice with dielectric-dependent PBE0, 6 runs (107 atoms): 467 to 957 s each on 16 vCPUs (Intel Xeon).", "melt and quench of the insulator on the channel with PET-MAD, 10 runs (286 atoms): 889 to 2,749 s each on 16 vCPUs (AMD EPYC, Intel Xeon).", "r²SCAN relaxation of the stack in our DFT code, 10 runs (382 atoms): 226 to 854 s each on 16 vCPUs (Intel Xeon)."]}